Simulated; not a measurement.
{"formula": "C10H11N3O4", "space_group": "P-1", "property": "relaxed structure and formation energy", "method": {"name": "r²SCAN+rVV10", "program": "dft", "known_error": "On molecular and organic crystals with hydrogen in our tests, none with a Hubbard U, it put 14 formation energies 0.1 eV per atom below their measured enthalpies, and made volumes 5% too small, on average. Its competing phases and elements may have used any of our builds. Put on one zero, their energies agreed within 0.13 meV per atom in nine of ten, but about one magnetic run in fifty ended in another state."}, "notes": ["The hull is built from a list of measured and predicted phases of these elements, in the same method. Most of those were relaxed by a learned potential and then loosely by DFT, which in a few left the potential's cell as it was.", "The formation energy leaves out zero-point energy, which matters with so much hydrogen, and in our tests those of compounds rich in N–H bonds lay 0.06 to 0.19 eV per atom below their measured enthalpies.", "The cohesive energy is relative to free atoms, and not to free molecules.", "An organic compound can lie far above the hull and still keep, since its bonds change only over high barriers.", "The groups are judged by their atoms' distances, and leave out bonds to metals.", "A label such as C1 counts that element's sites, in the structure's order.", "The formation energy is relative to graphite, H₂ molecules, O₂ molecules and N₂ molecules.", "Our list of phases has no other structure of this formula, so none was compared.", "In a crystal of molecules, the gap in r²SCAN+rVV10 was typically 35 to 45% narrower than by G₀W₀ in our tests."], "structure": {"cell": {"a": 4.796, "b": 8.549, "c": 12.202, "alpha": 86.45, "beta": 82.05, "gamma": 82.39}, "sites": [["C", "2i", 0.0542, 0.4734, 0.2525], ["C", "2i", 0.0557, 0.665, 0.5631], ["C", "2i", 0.066, 0.4313, 0.8415], ["C", "2i", 0.1221, 0.0064, 0.1451], ["C", "2i", 0.1317, 0.8936, 0.8343], ["C", "2i", 0.1668, 0.5465, 0.6481], ["C", "2i", 0.1981, 0.8957, 0.2269], ["C", "2i", 0.2054, 0.023, 0.6553], ["C", "2i", 0.2379, 0.7778, 0.9198], ["C", "2i", 0.2999, 0.9096, 0.7326], ["H", "2i", 0.1492, 0.358, 0.2219], ["H", "2i", 0.1708, 0.2748, 0.0149], ["H", "2i", 0.1442, 0.7518, 0.4153], ["H", "2i", 0.2314, 0.5276, 0.2748], ["H", "2i", 0.2469, 0.4354, 0.6084], ["H", "2i", 0.2583, 0.013, 0.0669], ["H", "2i", 0.342, 0.6063, 0.0835], ["H", "2i", 0.3266, 0.0402, 0.5745], ["H", "2i", 0.3546, 0.5891, 0.6717], ["H", "2i", 0.3926, 0.8146, 0.2139], ["H", "2i", 0.5, 0.8357, 0.7126], ["O", "2i", 0.1657, 0.2461, 0.4201], ["O", "2i", 0.2266, 0.6649, 0.4685], ["O", "2i", 0.3221, 0.4006, 0.8485], ["O", "2i", 0.4946, 0.7438, 0.926], ["N", "2i", 0.0377, 0.8811, 0.3247], ["N", "2i", 0.041, 0.7163, 0.9927], ["N", "2i", 0.1296, 0.6176, 0.0776]], "relaxed_in": "r²SCAN+rVV10", "before_relaxation": {"source": "a measured one from the Crystallography Open Database", "space_group": "P-1", "cell": {"a": 4.814, "b": 8.917, "c": 12.494, "alpha": 83.8, "beta": 79.73, "gamma": 81.03}, "sites": [["C", "2i", 0.0465, 0.459, 0.2524], ["C", "2i", 0.0565, 0.6716, 0.5596], ["C", "2i", 0.0732, 0.4413, 0.8386], ["C", "2i", 0.1208, 0.0077, 0.1362], ["C", "2i", 0.131, 0.8932, 0.842], ["C", "2i", 0.1724, 0.5571, 0.6442], ["C", "2i", 0.1954, 0.8969, 0.2165], ["C", "2i", 0.2058, 0.0234, 0.6638], ["C", "2i", 0.2359, 0.7769, 0.9266], ["C", "2i", 0.2998, 0.91, 0.7394], ["H", "2i", 0.1204, 0.3566, 0.2271], ["H", "2i", 0.1442, 0.2673, 0.009], ["H", "2i", 0.1505, 0.7324, 0.4186], ["H", "2i", 0.2088, 0.5025, 0.2697], ["H", "2i", 0.2292, 0.4569, 0.6136], ["H", "2i", 0.2402, 0.0158, 0.0671], ["H", "2i", 0.3074, 0.5839, 0.0842], ["H", "2i", 0.3192, 0.0332, 0.5936], ["H", "2i", 0.3445, 0.5894, 0.6627], ["H", "2i", 0.3678, 0.8292, 0.2009], ["H", "2i", 0.4749, 0.8452, 0.7219], ["O", "2i", 0.16, 0.2406, 0.423], ["O", "2i", 0.222, 0.667, 0.4633], ["O", "2i", 0.3287, 0.412, 0.8444], ["O", "2i", 0.4919, 0.7457, 0.9335], ["N", "2i", 0.0353, 0.8808, 0.3155], ["N", "2i", 0.037, 0.7122, 0.9977], ["N", "2i", 0.1248, 0.6121, 0.0823]]}}, "values": {"formation_energy_eV_per_atom": -0.337, "energy_above_hull_meV_per_atom": 210, "cohesive_energy_eV_per_atom": 4.93, "band_gap_eV": 2.99, "gap_is_direct": false, "least_direct_gap_eV": 3.07, "density_g_per_cm3": 1.61, "volume_Å3_per_atom": 8.76, "magnetic_order": "none", "covalent_groups_of_non_metals_per_formula_unit": {"C10H11N3O4": 1}, "dimensions_of_bonding": 0, "is_polar": false, "nearest_neighbours_Å": {"H–N": 1.02, "H–O": 1.03, "C–H": 1.08, "C–O": 1.22, "C–N": 1.34, "C–C": 1.39}, "neighbours": {"C1 and C6": "2 H at 1.09 to 1.10 Å (105° apart) and 2 C at 1.50 to 1.51 Å (C–C–C 112 to 113°)", "C2": "2 O at 1.22 and 1.32 Å (123° apart) and 1 C at 1.50 Å", "C3 and C9": "1 O at 1.24 Å, 1 N at 1.34 to 1.35 Å and 1 C at 1.49 to 1.50 Å", "C4 and C10": "1 H at 1.08 Å and 2 C at 1.39 Å (C–C–C 119°)", "C5": "3 C (2 at 1.39 and 1 at 1.49 Å)", "C7 and C8": "1 H at 1.09 Å, 1 N at 1.34 Å and 1 C at 1.39 Å (N–C–C 123°)", "H1, H4, H5, H6, H8, H9, H10 and H11": "1 C at 1.08 to 1.10 Å", "H2 and H7": "1 N at 1.02 Å, facing 1 O at 1.83 to 1.90 Å (N–H···O 158 to 162°)", "H3": "1 O at 1.03 Å, facing 1 N at 1.60 Å (O–H···N 175°)", "O1, O3 and O4": "1 C at 1.22 to 1.24 Å", "O2": "1 H at 1.03 Å and 1 C at 1.32 Å", "N1": "2 C at 1.34 Å (119° apart)", "N2 and N3": "1 H at 1.02 Å, 1 C at 1.34 to 1.35 Å and 1 N at 1.37 Å (C–N–N 118 to 119°)"}, "lowest_mixture_of_other_formulas": [{"formula": "NH4CH2O2N", "space_group": "Ibam", "share_of_atoms": 0.393, "formation_energy_eV_per_atom": -0.731, "structure_is_from": "the Materials Project"}, {"formula": "(NH4)2CO3·H2O", "space_group": "Pnma", "share_of_atoms": 0.304, "formation_energy_eV_per_atom": -0.855, "structure_is_from": "OQMD"}, {"formula": "C", "share_of_atoms": 0.304}], "energy_above_that_mixture_meV_per_atom": 210}, "measured": ["Measured at 120 K: a = 4.814 Å, b = 8.917 Å, c = 12.494 Å, α = 83.80°, β = 79.73° and γ = 81.03° (Doriguetto et al., Acta Crystallographica E, 2003; COD 2201739). The relaxed volume is 5.6% smaller. In the measured cell, the relaxed fractional coordinates put every atom but H within 0.14 Å of its measured place, and every H within 0.29 Å. A measured place of H is often rough, above all where it was found with X-rays, which hardly see H and put it too near the atom that it is bonded to."], "notes_on_the_results": {"notes": ["DFT reaches this structure both by itself and after a learned potential has taken the relaxation's first steps. No distortion of lower symmetry was looked for, except any that an order of spins or orbitals brings, so the crystal may be unstable against one.", "Its volume ends 6% smaller than in the measured structure from which it began. The calculation leaves out thermal and zero-point expansion.", "The strongest bonds, judged by their lengths, form separate C₁₀H₁₁O₄N₃ groups, and the shortest contact between those is H–N at 1.60 Å. Between atoms other than H it is O–N at 2.63 Å.", "No moments survive from a start with parallel spins.", "The band gap is indirect, from a point near k = (0.14, 0, −0.42) to the zone-boundary point k = (0.5, 0, 0). The least direct gap lies at the zone-boundary point k = (0.5, 0, 0). Here k is in the reciprocal axes of the conventional cell."]}, "run_times": {"relaxation_and_ground_state": ["The learned potential PET-MAD, first guess at the structure, which DFT may not use (56 atoms): 38 s on 4 vCPUs (AMD EPYC).", "r²SCAN+rVV10 single point, 2 runs (56 atoms, 20 k-points, spin-polarised): 13 to 15 s each on 16 vCPUs (AMD EPYC).", "r²SCAN+rVV10 relaxation, 4 runs (56 atoms): from 10 s (20 k-points, 2 steps) to 33 s (20 k-points, 16 steps) on 16 vCPUs (AMD EPYC), summing to 88 s.", "r²SCAN+rVV10 single point with band energies, 2 runs (56 atoms, 20 k-points): 12 s (bands at 32 k-points) and 18 s (bands at 87 k-points) on 16 vCPUs (AMD EPYC).", "Together these used 41 vCPU-minutes."]}}